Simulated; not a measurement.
{"formula": "Na2Zn2Si2O7", "space_group": "Ama2", "property": "elastic stiffness", "method": {"name": "r²SCAN, from the stresses under strains of about 1% with the atoms relaxed, at 0 K", "program": "dft", "known_error": "In our tests of r²SCAN on semiconductors and insulators without moments, the bulk modulus was typically 6% from the measured one (167 crystals), and the shear modulus 4%, mostly too high (57)."}, "notes": ["The constants are the independent ones, in Voigt's notation, with x along a and y in the plane of a and b.", "The first three moduli are a polycrystal's, as Hill's means of Reuss's and Voigt's bounds, and they give the sound speeds and the Debye temperature. The hydrostatic bulk modulus is a single crystal's, in the limit of zero pressure. The minimum conductivity is Cahill's estimate of what vibrations alone would carry in the same solid fully disordered, at high temperature, and isn't the crystal's.", "An elastically stable crystal can still have unstable vibrations.", "The remaining notes are on the crystal's structure and ground state.", "The gap in r²SCAN is typically 20 to 30% too narrow, by our tests."], "structure": {"cell": {"a": 13.634, "b": 9.2, "c": 5.089}, "sites": [["Na", "4a", 0, 0, 0], ["Na", "4b", 0.25, 0.0361, 0.0139], ["Zn", "8c", 0.0801, 0.2141, 0.5474], ["Si", "8c", 0.1403, 0.3787, 0.0407], ["O", "4b", 0.25, 0.312, 0.1173], ["O", "8c", 0.0625, 0.2636, 0.1735], ["O", "8c", 0.1271, 0.3875, 0.7266], ["O", "8c", 0.1285, 0.036, 0.6785]], "relaxed_in": "r²SCAN", "starting_structure": "a calculated one from the Materials Project"}, "values": {"bulk_modulus_GPa": 70.6, "shear_modulus_GPa": 41.1, "young_modulus_GPa": 103, "poisson_ratio": 0.26, "elastically_stable": true, "elastic_constants_GPa": {"C11": 174, "C12": 33.5, "C13": 36.8, "C22": 97.9, "C23": 42.4, "C33": 156, "C44": 37.1, "C55": 38.3, "C66": 32.3}, "density_g_per_cm3": 3.59, "hydrostatic_bulk_modulus_GPa": 68.7, "bulk_modulus_bounds_GPa": [68.7, 72.6], "shear_modulus_bounds_GPa": [39.7, 42.6], "universal_anisotropy_index": 0.41, "bulk_over_shear_modulus": 1.72, "young_moduli_along_x_y_z_GPa": [159, 83.0, 134], "linear_compressibilities_along_x_y_z_per_TPa": [3.55, 7.46, 3.56], "longitudinal_sound_speed_km_per_s": 5.91, "transverse_sound_speed_km_per_s": 3.39, "mean_sound_speed_km_per_s": 3.76, "debye_temperature_K": 485, "minimum_lattice_thermal_conductivity_W_per_m_K": 1.3}, "ground_state": {"method": "r²SCAN", "program": "dft", "energy_above_hull_meV_per_atom": 0, "magnetic_order": "none"}, "run_times": {"this_property": ["r²SCAN relaxation in a fixed cell for the elastic constants, 7 runs (26 atoms, 72 k-points): from 11 s (1 step) to 43 s (6 steps) on 16 vCPUs (AMD EPYC), summing to 3.5 min."]}}